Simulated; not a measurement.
{"formula": "YMg5Cu2", "space_group": "Immm", "property": "electric field gradients and quadrupole couplings", "method": {"name": "r²SCAN", "program": "dft", "known_error": "In our tests on 74 crystals, 83 quadrupole couplings of various elements lay typically 10% from the measured ones, and within 25% four times in five, though small ones can be far off."}, "notes": ["The gradients are for atoms at rest. Vzz is the tensor's principal value of largest size. A coupling is the size of eQVzz/h, for the isotope's tabulated quadrupole moment Q (Stone, IAEA, INDC(NDS)-0833, 2021). A site's number counts its element's sites in the structure's order."], "caution": "Some of these results are doubtful; see the notes after them.", "structure": {"cell": {"a": 3.855, "b": 8.289, "c": 10.268}, "sites": [["Y", "2a", 0, 0, 0], ["Mg", "2d", 0.5, 0, 0.5], ["Mg", "8l", 0, 0.1921, 0.3452], ["Cu", "4j", 0.5, 0, 0.229]], "relaxed_in": "r²SCAN", "starting_structure": "a calculated one from the Alexandria database"}, "values": {"sites": {"Y": {"Vzz_1e21_V_per_m2": 7.12, "asymmetry": 0.35}, "Mg1": {"Vzz_1e21_V_per_m2": -1.28, "asymmetry": 0.09, "isotope": "25Mg", "quadrupole_coupling_size_MHz": 6.17, "highest_NQR_line_MHz": 1.85}, "Mg2": {"Vzz_1e21_V_per_m2": -0.95, "asymmetry": 0.1, "isotope": "25Mg", "quadrupole_coupling_size_MHz": 4.55, "highest_NQR_line_MHz": 1.36}, "Cu": {"Vzz_1e21_V_per_m2": 1.73, "asymmetry": 0.24, "Vzz_axis": "along a", "isotope": "63Cu", "quadrupole_coupling_size_MHz": 9.22, "highest_NQR_line_MHz": 4.65}}}, "ground_state": {"method": "r²SCAN", "program": "dft", "energy_above_hull_meV_per_atom": 46, "magnetic_order": "none"}, "notes_on_the_results": {"notes": ["By Löwdin's projections, Cu's d orbitals hold 9.83 electrons, and dxy + dx²−y² − (dxz + dyz)/2 − dz² is 0.00, with z along the axis of Vzz. These counts move charge from anions to cations, so they compare only between sites with like neighbours, and to about 0.03 electron. A positive imbalance makes Vzz more positive, but uneven p orbitals, which aren't counted, often outweigh it.", "At Y, Mg1 and Mg2, a coarser mesh of k-points may change the gradient by up to a quarter, or by 0.04 × 10²¹ V/m² where it is small."]}, "run_times": {"this_property": ["r²SCAN single point with electric field gradients, 2 runs (8 atoms): 13 s (1,200 k-points) and 18 s (3,000 k-points) on 16 vCPUs (AMD EPYC).", "r²SCAN single point (8 atoms, 640 k-points): 30 s on 4 vCPUs (AMD EPYC).", "Together these used 10 vCPU-minutes."]}}